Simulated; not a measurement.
{"series": "Ru(cymene)(chd)* → Ru(cyclo[C(CH(CH2)(CH3))CHCHC(CH3)CHCH])(chd)* + H* (cymene is p-cymene, C10H14) (chd is 1,3-cyclohexadiene, C6H8) on Ru(10-15)", "what_changes": "the layer that covers the face", "about": "These values are gathered from the members' own records, and the series may have further members that aren't given here. A pair of members is compared in the methods that have both. The methods disagree on it if two put it in opposite orders, each by more than any stated margin, and it's otherwise too close to tell if one is within that margin. Signs are counted likewise. A percentage is null where the mean size is within the margin. Agreement between methods doesn't show that they're right.", "quantities": [{"quantity": "the top above the free molecule, in eV", "methods_and_checks": ["Plane-wave PAW DFT. rev-vdW-DF2 made the structures and vibrations, from starts that learned potentials proposed, and r²SCAN+rVV10, optB88-vdW and RPBE are single points on those structures. optB88-vdW is close kin to rev-vdW-DF2, so their agreement shows little. RPBE has no dispersion, so it binds large fragments too weakly, to the slab and to each other. A star marks what is adsorbed. Energies are electronic, with no zero-point energy unless they say so. PET-MAD ran with D3 dispersion. A covered cell keeps its whole layer, and no barrier to getting through that is counted. Against 15 barriers of small molecules on Ru, Rh, Ir and NiAl, derived from measurements (three are those of functionals that match molecular beams, one of them RPBE), the mean absolute error was 0.41 eV (46% of the mean size) in rev-vdW-DF2, 0.50 (55%) in r²SCAN+rVV10, 0.35 (39%) in optB88-vdW and 0.16 (18%) in RPBE. On average rev-vdW-DF2 put the 7 from the gas 0.56 eV (77%) too low, the 5 splittings on the surface 0.29 eV (31%) too low and the 3 recombinations 0.28 eV (22%) too high. In rev-vdW-DF2, 29 differences between them of over 0.2 eV (0.87 on average) were 58% off, and 86% had the right sign. So rev-vdW-DF2 missed our pass mark (0.2 eV and 25%, with differences under 50% off and 85% right in sign). RPBE met it. Trends between faces are barely tested. No measured case had a halogen, a precursor or a large ligand, or was on Mo or a silicide. That check is of clean faces. Among spectators only two values were checked, water's binding among O on Ru and CO's barrier to burning among O on Rh (with 0.44 of a layer, against the measured 0.5), and the mean absolute error was 0.18 eV (20% of the mean size) in rev-vdW-DF2, 0.33 (37%) in r²SCAN+rVV10, 0.18 (21%) in optB88-vdW and 0.27 (30%) in RPBE. These are too few for a pass."], "members": [{"member": "none", "rev-vdW-DF2": -4.97, "r²SCAN+rVV10": -5.75, "optB88-vdW": -4.71, "RPBE": -1.04}, {"member": "cymene*, 1 in the cell, or 0.6 a nm² (cymene is p-cymene, C10H14)", "note": "Its own record lists doubts.", "rev-vdW-DF2": -4.52, "r²SCAN+rVV10": -5.21, "optB88-vdW": -4.35, "RPBE": -0.12}, {"member": "CO*, 10 in the cell, or 5.9 a nm²", "note": "Its own record lists doubts.", "rev-vdW-DF2": -3.51, "r²SCAN+rVV10": -4.52, "optB88-vdW": -3.26, "RPBE": 2.46}, {"member": "NH*, 10 in the cell, or 5.9 a nm²", "note": "Its own record lists doubts. ", "r²SCAN+rVV10": -1.95, "optB88-vdW": -1.23, "RPBE": 3.01}, {"member": "O*, 10 in the cell, or 5.9 a nm²", "note": "Its own record lists doubts. ", "rev-vdW-DF2": -2.65, "r²SCAN+rVV10": -3.19, "optB88-vdW": -2.56, "RPBE": 1.61}, {"member": "H*, 20 in the cell, or 11.8 a nm²", "note": "Its own record lists doubts.", "rev-vdW-DF2": -2.39, "r²SCAN+rVV10": -2.97, "optB88-vdW": -1.98, "RPBE": 1.76}]}]}